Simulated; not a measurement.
{"formula": "TiNiPd6", "space_group": "P4/mmm", "property": "magnetic ground state among collinear orders", "method": {"name": "r²SCAN", "program": "dft", "known_error": "On metals of V to Ni other than oxides and halides in our tests, it told rightly whether a magnet has a net moment or is an antiferromagnet in 82 of 96, made strong magnets' net moments 14% too large on average, and gave moments to 13 of 22 that have no magnetic order. Its competing phases and elements may have used any of our builds. Put on one zero, their energies agreed within 0.13 meV per atom in nine of ten, but about one magnetic run in fifty ended in another state."}, "notes": ["The moments are spins alone, and a site's is that within a sphere whose radius is about 0.4 of its atom's shortest bond.", "Plain r²SCAN's moments in the antiferromagnetic metals that we tested were about right where the measured ones are large, but 1 to 2 μB too high where those are about 2 μB or less. Plain r²SCAN also gives moments, small or large, to many metals that have no magnetic order."], "caution": "Some of these results are doubtful; see the notes after them.", "values": {"magnetic_order": "antiferromagnetic", "kind_of_order_is_decided_in_this_method": true, "net_moment_μB_per_formula_unit": 0.0, "site_moments_μB": {"Ni": [1.25, -1.25]}, "list_of_orders": [{"order": "spins opposed in half of the Ni–Ni pairs at 3.84 Å and all at 5.49 Å", "energy_meV_per_magnetic_atom": -59}, {"order": "the ground state's order (spins opposed in none of the Ni–Ni pairs at 3.84 Å and all at 5.49 Å)", "energy_meV_per_magnetic_atom": -52}, {"order": "spins opposed in all of the Ni–Ni pairs at 3.84 Å and all at 5.49 Å", "energy_meV_per_magnetic_atom": -48}, {"order": "spins opposed in all of the Ni–Ni pairs at 3.84 Å and half at 5.49 Å", "energy_meV_per_magnetic_atom": -29}, {"order": "parallel spins", "energy_meV_per_magnetic_atom": 0}]}, "structure": {"cell": {"a": 5.478, "c": 3.858}, "sites": [["Ti", "1a", 0, 0, 0], ["Ni", "1c", 0.5, 0.5, 0], ["Pd", "2f", 0, 0.5, 0], ["Pd", "4k", 0.2497, 0.2497, 0.5]], "relaxed_in": "r²SCAN", "starting_structure": "a calculated one from the Alexandria database"}, "ground_state": {"method": "r²SCAN", "program": "dft", "energy_above_hull_meV_per_atom": 42}, "notes_on_the_results": {"notes": ["By their coarse meshes of k-points, the list's energies can be several meV off.", "Spins are parallel out to 3.86 Å, and opposed in all of the Ni–Ni pairs at 5.48 Å and in all at 6.70 Å. The spins form alternating (110) layers, 3.9 Å apart.", "This is the lowest state found from eight collinear starts. The list's distances and energies, per Ni, are from rougher runs with fewer k-points, on the structure relaxed from parallel spins. With the two compared states relaxed and with the full k-points, this state lies 61 meV per Ni below parallel spins. The order that is lowest in the list ends 1.6 meV per Ni above this one. The list leaves out further states, from −17.1 up.", "By our own fit to the orders' energies, the couplings compete. So a non-collinear order, which this search leaves out, may be lower."]}}